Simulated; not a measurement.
{"formula": "NbPtZn", "space_group": "Immm", "property": "plasma frequency and Fermi velocity", "method": {"name": "r²SCAN", "program": "The DFT code and BoltzTraP2 26.3.1", "known_error": "In our tests on 28 metals, its plasma frequencies missed the measured ones by 13% in the median and were mostly too high, most of all in the magnets Fe and FeSn, at 1.7 and 2.6 times the measured."}, "notes": ["BoltzTraP2 interpolated the bands from 1024 irreducible k-points. The sums over the Fermi surface are at 300 K, without spin–orbit coupling. The plasma frequency is Drude's, unscreened. All electrons are taken to have one mean free path λ, which isn't calculated. Correlations that make electrons heavier are left out."], "caution": "The crystal's structure or ground state is in some doubt; see the notes after the results.", "values": {"plasma_frequency_eV": 4.27, "rms_fermi_velocity_1e5_m_per_s": 5.72, "resistivity_times_mean_free_path_1e-16_ohm_m2": 16.5, "lowest_plasma_frequency_eV": 3.07, "highest_plasma_frequency_eV": 5.93, "resistivity_times_mean_free_path_along_best_axis_1e-16_ohm_m2": 9.34, "resistivity_times_mean_free_path_along_worst_axis_1e-16_ohm_m2": 28.0}, "structure": {"cell": {"a": 4.421, "b": 5.286, "c": 7.844}, "sites": [["Nb", "4g", 0, 0.2534, 0], ["Pt", "4i", 0, 0, 0.3282], ["Zn", "4j", 0.5, 0, 0.1629]], "relaxed_in": "r²SCAN", "starting_structure": "a calculated one from the Open Quantum Materials Database"}, "ground_state": {"method": "r²SCAN", "program": "dft", "energy_above_hull_meV_per_atom": 10, "magnetic_order": "none"}, "notes_on_the_results": {"notes": ["The plasma frequency is 5.93 eV along b, 3.20 along c and 3.07 along a, with a root mean square of 4.27. On their own k-mesh, these sums have 0.33 states per eV and atom at the Fermi level.", "The resistivity times λ is 9.34 × 10⁻¹⁶ Ω m² along b, 25.4 along c and 28.0 along a, with a harmonic mean of 16.5.", "The remaining notes are on the crystal's structure and ground state.", "The crystal lies 10 meV per atom above another structure of this formula, one built by analogy with a form of LuPtZn, in space group P6_3/mmc."]}, "run_times": {"this_property": ["r²SCAN single point with band energies, 3 runs (6 atoms, 576 k-points): from 13 s (bands at 152 k-points) to 24 s (bands at 320 k-points) on 4 vCPUs (AMD EPYC), summing to 60 s.", "r²SCAN single point with band energies, 2 runs (6 atoms, 576 k-points): 8 s (bands at 369 k-points) and 12 s (bands at 1,024 k-points) on 16 vCPUs (AMD EPYC).", "BoltzTraP2, band interpolation and Boltzmann transport, 3 runs (6 atoms, 5 bands): from 7 s (152 irreducible k-points) to 10 s (1,024 irreducible k-points) on 4 vCPUs (AMD EPYC), summing to 24 s.", "Together these used 11 vCPU-minutes."]}}